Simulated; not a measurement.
{"formula": "ScFe2", "space_group": "P6_3/mmc", "property": "relaxed structure and ground state", "method": {"name": "r²SCAN0", "program": "dft", "in_general": "The crystal is relaxed with density functional theory in a plane-wave PAW code, using r²SCAN0, a hybrid of r²SCAN with a quarter of exact exchange, with spin. DFT starts from a learned potential's guess (PET-MAD or PET-OMat) where that lies near the starting structure, and from the starting structure too where the guess goes far. A few collinear magnetic orders are tried wherever a moment survives, and the relaxation keeps the starting symmetry unless such an order lowers it. All this is at 0 K, for perfectly ordered crystals, without zero-point energy, spin–orbit coupling, a Hubbard U or long-range dispersion forces. Here r²SCAN relaxes each crystal first and searches its magnetic orders. r²SCAN0 then relaxes it again on a coarser k-mesh, and its energy is corrected to the usual mesh by the change that r²SCAN shows between the two. In HSE06, where we tested it, that leaves an error of about 2 meV per atom in an insulator, and up to 20 in a metal. Where both functionals give a crystal no moments and a gap of over 0.15 eV, and r²SCAN shows that the coarser mesh displaces its structure, that is corrected in the same way.", "caveats": ["In a magnetic alloy or element, r²SCAN0 has several states of the d orbitals, and one of lower symmetry may lie below this one. In our tests in HSE06 one did in four of eight such metals, by 0.04 to 0.21 eV per atom."]}, "notes": ["r²SCAN0 began from r²SCAN's result, and ran on a coarser k-mesh. Its energy is corrected to the usual mesh by the change that r²SCAN shows between the two, which in a metal leaves it uncertain by 5 to 20 meV per atom."], "caution": "Some of these results are doubtful; see the notes after them.", "values": {"volume_Å3_per_atom": 15.86, "density_g_per_cm3": 5.47, "formation_energy_eV_per_atom": -0.076, "band_gap_eV": 0.0, "magnetic_order": "ferrimagnetic", "net_spin_moment_μB_per_formula_unit": 4.05, "largest_atomic_spin_moment_μB": 3.15}, "structure": {"cell": {"a": 5.149, "c": 8.286}, "sites": [["Sc", "4f", "1/3", "2/3", 0.0599], ["Fe", "2a", 0, 0, 0], ["Fe", "6h", 0.8363, 0.6726, 0.25]], "relaxed_in": "r²SCAN0", "starting_structure": "a calculated one from the Materials Project", "before_relaxation": {"space_group": "P6_3/mmc", "cell": {"a": 4.988, "c": 8.138}, "sites": [["Sc", "4f", "1/3", "2/3", 0.0633], ["Fe", "2a", 0, 0, 0], ["Fe", "6h", 0.8331, 0.6662, 0.25]]}}, "notes_on_the_results": {"notes": ["Relaxed ScFe₂: space group P6_3/mmc, 12 atoms in the primitive cell, 15.86 Å³ per atom, 5.47 g/cm³", "Neighbours: Sc has 12 Fe (3 at 2.98, 3 at 3.01 and 6 at 3.02 Å) and 4 Sc (3 at 3.13 and 1 at 3.15 Å). Fe1 has 6 Fe at 2.53 Å and 6 Sc at 3.01 Å [icosahedron]. Fe2 has 6 Fe (4 at 2.53 and 2 at 2.62 Å) and 6 Sc (2 at 2.98 and 4 at 3.02 Å) [icosahedron].", "Formation energy: −0.076 eV per atom, from hcp Sc (space group P6_3/mmc, ferromagnetic in the lowest state that our search found in r²SCAN0, unlike the real metal) and ferromagnetic bcc Fe (space group Im-3m).", "Magnetism: ferrimagnetic, with a net moment of 4.05 μB per formula unit (μ₀M = 0.993 T). The moments within atomic spheres, whose radii are about 0.4 of each atom's shortest bond and so grow with it, are Sc −0.89, Fe1 2.99, Fe2 3.15 μB. This order is the lowest that a search in r²SCAN found from 12 collinear starts. In r²SCAN itself, the best order whose large Fe spins aren't parallel lies 102 meV per Fe above the state whose large Fe spins are parallel.", "A second start, with a U on the open shells, didn't converge in at least one of the states that were compared. So a lower state may have been missed, which can lie 0.2 eV per atom below this one. In a magnetic alloy or element, r²SCAN0 has several states of the d orbitals, and one of lower symmetry may lie below this one. In our tests in HSE06 one did in four of eight such metals, by 0.04 to 0.21 eV per atom.", "r²SCAN had relaxed the crystal to 14.61 Å³ per atom.", "Band gap (r²SCAN0): none, so it is a metal."]}, "run_times": {"this_calculation": ["r²SCAN single point, 3 runs (12 atoms, spin-polarised): from 24 s (75 k-points) to 80 s (245 k-points, light settings) on 4 vCPUs (AMD EPYC), summing to 2.2 min.", "r²SCAN relaxation, 3 runs (spin-polarised): from 18 s (12 atoms, 320 k-points, 6 steps) to 40 s (24 atoms, 128 k-points, 7 steps) on 16 vCPUs (AMD EPYC), summing to 91 s.", "r²SCAN single point, 5 runs (12 atoms): from 13 s (108 k-points, spin-polarised) to 45 s (245 k-points, spin-polarised, light settings) on 4 vCPUs (AMD EPYC), summing to 2.2 min.", "r²SCAN single point, 12 runs (spin-polarised): from 9 s (12 atoms, 600 k-points) to 64 s (24 atoms, 250 k-points) on 16 vCPUs, summing to 6.7 min.", "r²SCAN0 single point, 2 runs (12 atoms, 108 k-points, spin-polarised): 4.3 to 11 min each on 16 vCPUs (AMD EPYC).", "r²SCAN0 single point (24 atoms, 54 k-points, spin-polarised): 46 min on 32 vCPUs (Intel Xeon).", "r²SCAN0 single point, with its SCF unconverged, 2 runs (24 atoms, 54 k-points, spin-polarised): 6.2 to 6.5 min each on 32 vCPUs.", "r²SCAN0 relaxation (12 atoms, 108 k-points, spin-polarised, 6 steps): 29 min on 16 vCPUs (Intel Xeon).", "r²SCAN0 relaxation (24 atoms, 54 k-points, spin-polarised, 9 steps): 1.9 h on 32 vCPUs (AMD EPYC).", "Together these used 106 vCPU-hours."]}}